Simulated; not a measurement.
{"series": "Loss of NEtMe from B(NEtMe)Z2 as a radical, in the gas", "what_changes": "the ligand Z, which stays", "about": "These values are gathered from the members' own records, and the series may have further members that aren't given here. A pair of members is compared in the methods that have both. The methods disagree on it if two put it in opposite orders, each by more than any stated margin, and it's otherwise too close to tell if one is within that margin. Signs are counted likewise. A percentage is null where the mean size is within the margin. Agreement between methods doesn't show that they're right.", "quantities": [{"quantity": "the reaction's enthalpy at 298 K, in kJ/mol", "methods_and_checks": ["Single points, in Gaussian bases, on PBE0-D3(BJ) structures, with shared vibrational and spin–orbit terms. CCSD(T) is in a triple-zeta basis, with MP2's correction to quadruple zeta. A member may never have been made. The check that follows covers only the members that are marked as within it. On 36 measured main-group bond enthalpies (nearly all to H, halogens or alkyls, and none of them to Ga or In), ωB97M-V is off by a mean of 10 kJ/mol (3.1%), and passes the marks that were set beforehand."], "members": [{"member": "BH2(NEtMe) (Z = H)", "ωB97M-V": 555.4, "PBE0-D3(BJ)": 538.0, "r²SCAN-D4": 519.1, "ωB97M(2)": 557.7, "CCSD(T)": 550.7}, {"member": "BMe2(NEtMe) (Z = Me)", "ωB97M-V": 517.4, "PBE0-D3(BJ)": 494.5, "r²SCAN-D4": 473.8, "ωB97M(2)": 522.0, "CCSD(T)": 518.5}, {"member": "BCl2(NEtMe) (Z = Cl)", "ωB97M-V": 527.0, "PBE0-D3(BJ)": 503.6, "r²SCAN-D4": 480.8, "ωB97M(2)": 529.9, "CCSD(T)": 523.2}, {"member": "B(NEtMe)3 (Z = NEtMe, ethylmethylamido)", "ωB97M-V": 460.7, "PBE0-D3(BJ)": 432.2, "r²SCAN-D4": 413.3, "ωB97M(2)": 459.1, "CCSD(T)": 454.7}], "agreement": {"margin": 4.0, "all methods": {"on_each_member's_sign": {"agree": 4, "disagree": 0}, "on_each_pair's_order": {"agree": 6, "disagree": 0}}, "PBE0-D3(BJ) against ωB97M-V": {"on_each_member's_sign": {"agree": 4, "disagree": 0}, "on_each_pair's_order": {"agree": 6, "disagree": 0}, "mean_difference": -23.0, "mean_absolute_difference_as_percent_of_the_mean_size": 4.5, "mean_absolute_difference_in_changes_between_members_as_percent_of_their_mean_size": 11.5}, "r²SCAN-D4 against ωB97M-V": {"on_each_member's_sign": {"agree": 4, "disagree": 0}, "on_each_pair's_order": {"agree": 6, "disagree": 0}, "mean_difference": -43.4, "mean_absolute_difference_as_percent_of_the_mean_size": 8.4, "mean_absolute_difference_in_changes_between_members_as_percent_of_their_mean_size": 12.2}, "ωB97M(2) against ωB97M-V": {"on_each_member's_sign": {"agree": 4, "disagree": 0}, "on_each_pair's_order": {"agree": 6, "disagree": 0}, "mean_difference": 2.05, "mean_absolute_difference_as_percent_of_the_mean_size": 0.6, "mean_absolute_difference_in_changes_between_members_as_percent_of_their_mean_size": 6.5}, "CCSD(T) against ωB97M-V": {"on_each_member's_sign": {"agree": 4, "disagree": 0}, "on_each_pair's_order": {"agree": 6, "disagree": 0}, "mean_difference": -3.35, "mean_absolute_difference_as_percent_of_the_mean_size": 0.8, "mean_absolute_difference_in_changes_between_members_as_percent_of_their_mean_size": 7.6}}}, {"quantity": "the length of the bond that breaks, in Å", "methods_and_checks": ["Relaxed in PBE0-D3(BJ), in the DFT code. On 33 measured gas-phase bond lengths, PBE0-D3(BJ) is off by a mean of 0.009 Å (0.5%), and passes the marks that were set beforehand."], "members": [{"member": "BH2(NEtMe) (Z = H)", "PBE0-D3(BJ)": 1.384}, {"member": "BMe2(NEtMe) (Z = Me)", "PBE0-D3(BJ)": 1.405}, {"member": "BCl2(NEtMe) (Z = Cl)", "PBE0-D3(BJ)": 1.387}, {"member": "B(NEtMe)3 (Z = NEtMe, ethylmethylamido)", "PBE0-D3(BJ)": 1.437}]}]}